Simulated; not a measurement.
{"formula": "MgCr2S4", "space_group": "Fd-3m", "property": "phonon spectrum", "method": {"name": "harmonic phonons by finite displacements in r²SCAN", "program": "The DFT code for the forces and phonopy 4.13 for the interpolation, with our own scripts for the force constants and sums", "known_error": "In our tests of r²SCAN on magnetic insulators, mostly with a U, the highest optical frequency at Γ, without any longitudinal shift, was typically 1% from the measured one and at worst 35% (17 crystals), and the entropy, which lacks the spins' part, up to 22% too low (4)."}, "notes": ["The force constants are from frozen waves at 3 distinct wavevectors, on a superlattice that is at least 14 Å across.", "The LO–TO splitting is from Born charges and ε∞ found by perturbation theory with PBEsol+U, on the crystal as relaxed in PBEsol+U, with a U of 2.8 eV on Cr, so the longitudinal modes and the highest frequency are less sure than the rest.", "The optical frequencies at Γ are without the shift of the longitudinal modes.", "The sums over the modes are given whether or not the crystal survives to each temperature, and leave out anharmonicity, thermal expansion and the spins' part.", "An instability between the calculated wavevectors could be missed, as could a weak one to a uniform strain.", "The Debye temperature is that of a Debye spectrum with the same mean frequency, and can lie far from the usual one, which rests on the sound waves.", "The dispersion's lines are in the reciprocal axes of the conventional cell, and run from Γ up to the wave that doubles the primitive cell. A point with * is interpolated, which is least sure for the lowest branches, and can make a real mode imaginary. At ζ = 0 the longitudinal modes have their shift for that direction.", "The remaining notes are on the crystal's structure and ground state.", "r²SCAN can choose the wrong magnetic order, or give one to a crystal that really has none."], "caution": "The crystal's structure or ground state is in some doubt; see the notes after the results.", "structure": {"origin_choice": 2, "cell": {"a": 10.179}, "sites": [["Mg", "8a", 0.125, 0.125, 0.125], ["Cr", "16d", 0.5, 0.5, 0.5], ["S", "32e", 0.2626, 0.2626, 0.2626]], "relaxed_in": "r²SCAN", "starting_structure": "a calculated one from the Materials Project"}, "values": {"has_imaginary_modes": false, "highest_frequency_cm-1": 413, "optical_frequencies_at_gamma_cm-1": [131, 131, 131, 158, 158, 158, 188, 188, 188, 207, 207, 230, 230, 230, 247, 247, 291, 291, 291, 294, 294, 295, 295, 295, 304, 304, 304, 305, 309, 309, 309, 363, 381, 381, 381, 381, 382, 382, 382], "highest_longitudinal_frequency_at_gamma_cm-1": 402, "frequencies_at_zone_boundary_cm-1": {"L": [70, 70, 112, 112, 120, 156, 167, 167, 177, 177, 177, 197, 220, 220, 222, 247, 249, 249, 251, 251, 274, 274, 282, 284, 285, 285, 296, 296, 302, 302, 316, 316, 320, 324, 364, 375, 375, 377, 377, 385, 390, 413], "X": [96, 96, 109, 109, 160, 160, 165, 165, 168, 168, 192, 192, 212, 212, 238, 238, 243, 243, 249, 249, 273, 273, 279, 279, 285, 285, 290, 290, 310, 310, 318, 318, 334, 334, 355, 355, 371, 371, 379, 379, 402, 402]}, "dispersion_cm-1": {"(ζ, 0, 0)": {"ζ = 0": [0, 0, 0, 131, 131, 131, 158, 158, 160, 188, 188, 188, 207, 207, 230, 230, 230, 247, 247, 291, 291, 291, 294, 294, 295, 295, 295, 304, 304, 305, 305, 309, 309, 332, 363, 381, 381, 381, 382, 382, 382, 402], "ζ = 1/2*": [61, 61, 96, 123, 123, 144, 164, 164, 168, 177, 188, 188, 192, 232, 238, 238, 241, 248, 250, 263, 271, 271, 283, 290, 291, 293, 294, 294, 307, 307, 314, 320, 320, 333, 356, 377, 377, 379, 380, 380, 390, 404], "ζ = 1": [96, 96, 109, 109, 160, 160, 165, 165, 168, 168, 192, 192, 212, 212, 238, 238, 243, 243, 249, 249, 273, 273, 279, 279, 285, 285, 290, 290, 310, 310, 318, 318, 334, 334, 355, 355, 371, 371, 379, 379, 402, 402]}, "(ζ, ζ, 0)": {"ζ = 0": [0, 0, 0, 131, 131, 131, 158, 158, 160, 188, 188, 188, 207, 207, 230, 230, 230, 247, 247, 291, 291, 291, 294, 294, 295, 295, 295, 304, 304, 305, 305, 309, 309, 332, 363, 381, 381, 381, 382, 382, 382, 402], "ζ = 1/2*": [64, 88, 115, 117, 130, 147, 152, 163, 168, 180, 182, 204, 212, 232, 236, 237, 241, 246, 250, 250, 257, 276, 282, 286, 295, 296, 299, 300, 300, 305, 307, 310, 318, 338, 359, 374, 374, 378, 378, 382, 391, 408], "ζ = 1": [96, 96, 109, 109, 160, 160, 165, 165, 168, 168, 192, 192, 212, 212, 238, 238, 243, 243, 249, 249, 273, 273, 279, 279, 285, 285, 290, 290, 310, 310, 318, 318, 334, 334, 355, 355, 371, 371, 379, 379, 402, 402]}, "(ζ, ζ, ζ)": {"ζ = 0": [0, 0, 0, 131, 131, 131, 158, 158, 160, 188, 188, 188, 207, 207, 230, 230, 230, 247, 247, 291, 291, 291, 294, 294, 295, 295, 295, 304, 304, 305, 305, 309, 309, 332, 363, 381, 381, 381, 382, 382, 382, 402], "ζ = 1/4*": [43, 43, 96, 125, 128, 128, 162, 162, 172, 176, 176, 191, 216, 216, 238, 239, 239, 249, 249, 255, 281, 281, 289, 290, 290, 296, 296, 297, 303, 303, 313, 313, 313, 333, 361, 378, 378, 379, 379, 383, 386, 407], "ζ = 1/2": [70, 70, 112, 112, 120, 156, 167, 167, 177, 177, 177, 197, 220, 220, 222, 247, 249, 249, 251, 251, 274, 274, 282, 284, 285, 285, 296, 296, 302, 302, 316, 316, 320, 324, 364, 375, 375, 377, 377, 385, 390, 413]}}, "density_of_states": {"bin_width_cm-1": 25, "percent_of_modes": [0, 0, 2, 2, 5, 4, 8, 6, 4, 13, 6, 15, 11, 3, 6, 10, 2]}, "mean_frequency_cm-1": 258, "mean_frequency_by_element_cm-1": {"Mg": 265, "Cr": 236, "S": 266}, "debye_temperature_of_the_mean_frequency_K": 494, "widest_gap_cm-1": 14, "branch_groups": [{"branches": 34, "range_cm-1": [0, 338], "kinetic_energy_percent": {"S": 55, "Cr": 33, "Mg": 12}}, {"branches": 8, "range_cm-1": [352, 413], "kinetic_energy_percent": {"S": 67, "Mg": 24}}], "zero_point_energy_meV_per_atom": 47.9, "vibrational_free_energy_meV_per_atom": {"50 K": 48, "100 K": 46, "200 K": 36, "298 K": 16, "600 K": -84, "1000 K": -275}, "vibrational_entropy_J_per_K_mol_atoms": {"50 K": 1.1, "100 K": 5.0, "200 K": 15.1, "298 K": 23.2, "600 K": 39.3, "1000 K": 51.8}, "isochoric_heat_capacity_J_per_K_mol_atoms": {"50 K": 2.7, "100 K": 9.8, "200 K": 18.6, "298 K": 21.7, "600 K": 24.1, "1000 K": 24.6}, "isochoric_specific_heat_at_298_K_J_per_g_K": 0.593, "mean_on_site_force_constant_N_per_m": {"Mg": 114, "Cr": 195, "S": 148}, "rms_displacement_along_one_axis_at_298_K_Å": {"Mg": 0.091, "Cr": 0.077, "S": 0.083}, "rms_displacement_along_one_axis_at_0_K_Å": {"Mg": 0.056, "Cr": 0.041, "S": 0.049}}, "ground_state": {"method": "r²SCAN", "program": "dft", "energy_above_hull_meV_per_atom": 0, "magnetic_order": "ferromagnetic"}, "notes_on_the_results": {"notes": ["The zone's boundary is listed only where a wave doubles the cell. The softest mode there has 51% of its kinetic energy on S and 43% on Cr, and moves the atoms mostly across the wavevector.", "The forces are those of its calculated ferromagnetic order at 0 K.", "The remaining notes are on the crystal's structure and ground state.", "Without a U, the gap in r²SCAN of a compound with moments on an open d shell can be several times too narrow."]}, "run_times": {"this_property": ["r²SCAN single point (14 atoms, 128 k-points, spin-polarised): 15 s on 4 vCPUs (AMD EPYC).", "r²SCAN single point, 14 runs (spin-polarised): from 21 s (14 atoms, 128 k-points) to 57 s (28 atoms, 64 k-points) on 16 vCPUs (AMD EPYC), summing to 8.9 min.", "PBEsol+U single point, 2 runs (14 atoms, spin-polarised): 7 s (4×4×4 k-mesh) and 7 s (6×6×6 k-mesh) on 4 vCPUs (Intel Xeon).", "PBEsol+U relaxation (14 atoms, 4×4×4 k-mesh, spin-polarised, 5 steps): 32 s on 4 vCPUs (Intel Xeon Platinum 8124M).", "PBEsol+U single point with band energies, 3 runs (14 atoms, 6×6×6 k-mesh, spin-polarised): from 8 s (bands at 10 k-points) to 29 s (bands at 21 k-points) on 4 vCPUs, summing to 52 s.", "PBEsol+U DFPT permittivity and Born charges with their ground state (14 atoms, 4×4×4 k-mesh, further k-points of its own for the field's response, spin-polarised): 21 s on 16 vCPUs (AMD EPYC).", "phonopy, phonon spectrum and thermal properties from given force constants (14 atoms): 3 s on 4 vCPUs (AMD EPYC).", "phonopy, phonon density of states from given force constants (14 atoms): 2 s on 4 vCPUs (AMD EPYC).", "phonopy, phonon dispersion from given force constants (14 atoms): 2 s on 4 vCPUs (AMD EPYC).", "Together these used 2.6 vCPU-hours."]}}